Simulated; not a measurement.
{"formula": "Pt2Ge3", "space_group": "Pnma", "property": "relaxed structure and formation energy", "method": {"name": "r²SCAN", "program": "our DFT code", "known_error": "On alloys and other crystals with few anions or none in our tests, it missed measured formation enthalpies by 0.05 eV per atom and volumes by 1.5% on average."}, "notes": ["A learned potential took the relaxation's first steps, and DFT finished it. No distortion of lower symmetry was looked for, except any that an order of spins or orbitals brings, so the crystal may be unstable against one.", "The values with spin–orbit coupling rest on a further run, with no atom moved. All the others leave it out. In our tests on six compounds, our DFT code and VASP differed by 0.01 eV per atom on average in the coupling's effect on the formation energy.", "The hull is built from a list of measured and predicted phases of these elements, in the same method. Most of those were relaxed by a learned potential and then loosely by DFT, which in a few left the potential's cell as it was.", "In our tests the cohesive energies of 22 transition metals missed by 0.4 eV per atom on average, and a compound carries its elements' errors in proportion.", "The states at the Fermi level are averaged over about 0.1 eV.", "A label such as Pt1 counts that element's sites, in the structure's order.", "The formation energy is relative to fcc Pt and diamond Ge."], "structure": {"cell": {"a": 16.409, "b": 3.452, "c": 6.213}, "sites": [["Pt", "4c", 0.0066, 0.25, 0.1964], ["Pt", "4c", 0.3295, 0.25, 0.2077], ["Ge", "4c", 0.0707, 0.25, 0.562], ["Ge", "4c", 0.2682, 0.25, 0.8402], ["Ge", "4c", 0.3883, 0.25, 0.5885]], "relaxed_in": "r²SCAN", "before_relaxation": {"source": "a calculated one from the Materials Project", "space_group": "Pnma", "cell": {"a": 16.384, "b": 3.469, "c": 6.205}, "sites": [["Pt", "4c", 0.0068, 0.25, 0.1965], ["Pt", "4c", 0.3293, 0.25, 0.208], ["Ge", "4c", 0.0708, 0.25, 0.5625], ["Ge", "4c", 0.268, 0.25, 0.8402], ["Ge", "4c", 0.3885, 0.25, 0.5885]]}}, "values": {"formation_energy_eV_per_atom": -0.408, "energy_above_hull_meV_per_atom": 0, "cohesive_energy_eV_per_atom": 5.01, "band_gap_eV": 0.0, "states_at_fermi_level_per_eV_per_atom": 0.21, "unenhanced_sommerfeld_coefficient_mJ_per_K2_per_mol_of_atoms": 0.5, "density_g_per_cm3": 11.47, "volume_Å3_per_atom": 17.6, "magnetic_order": "none", "formation_energy_with_spin_orbit_eV_per_atom": -0.388, "band_gap_with_spin_orbit_eV": 0.0, "states_at_fermi_level_with_spin_orbit_per_eV_per_atom": 0.22, "dimensions_of_bonding": 3, "is_polar": false, "nearest_neighbours_Å": {"Pt–Ge": 2.5, "Ge–Ge": 2.52}, "neighbours": {"Pt1": "6 Ge at 2.50 to 2.63 Å and 3 Pt (1 at 2.97 and 2 at 3.00 Å)", "Pt2": "6 Ge (3 at 2.50, 2 at 2.55 and 1 at 2.56 Å) and 1 Pt at 2.97 Å", "Ge1": "5 Pt (1 at 2.50, 2 at 2.55 and 2 at 2.62 Å) and 2 Ge at 2.99 Å", "Ge2": "3 Pt at 2.50 Å and 1 Ge at 2.52 Å", "Ge3": "1 Ge at 2.52 Å and 4 Pt (2 at 2.53, 1 at 2.56 and 1 at 2.63 Å)"}, "lowest_mixture_of_other_formulas": [{"formula": "PtGe2", "space_group": "Pnnm", "share_of_atoms": 0.6, "formation_energy_eV_per_atom": -0.324, "structure_is_from": "the Materials Project"}, {"formula": "PtGe", "space_group": "Pnma", "share_of_atoms": 0.4, "formation_energy_eV_per_atom": -0.471, "structure_is_from": "the Materials Project"}], "energy_above_that_mixture_meV_per_atom": -26}, "notes_on_the_results": {"notes": ["An estimate puts this formula's other structure higher. It rests on a stored DFT result in ABINIT's r²SCAN, shifted by a fit to the scale of our DFT code's r²SCAN. Only the shift depends on a structure that a learned potential relaxed. The nearest is in space group P6_3/mmc, and is estimated to lie about 55 meV per atom higher.", "The relaxed crystal is itself among the listed phases, one from the Materials Project, and the Materials Project or the COD lists a sample in its space group.", "No lower state came from starting with parallel spins."]}, "run_times": {"relaxation_and_ground_state": ["Our DFT code, r²SCAN single point, 2 runs (20 atoms): 22 s (100 k-points, light settings) and 54 s (30 k-points, spin-polarised) on 4 vCPUs (AMD EPYC).", "Our DFT code, r²SCAN single point, 3 runs (20 atoms): from 15 s (294 k-points) to 37 s (100 k-points, spin-polarised, light settings) on 16 vCPUs (AMD EPYC), summing to 82 s.", "Our DFT code, r²SCAN relaxation (20 atoms, 108 k-points, 6 steps): 77 s on 16 vCPUs (AMD EPYC).", "Our DFT code, r²SCAN single point with band energies (20 atoms, 140 k-points, bands at 138 k-points): 47 s on 16 vCPUs (Intel Xeon).", "Our DFT code, r²SCAN single point with density of states (20 atoms, 70 k-points, 560-point k-mesh for the density of states): 45 s on 16 vCPUs (AMD EPYC).", "Our DFT code, r²SCAN+SOC single point with density of states (20 atoms, 70 k-points, 560-point k-mesh for the density of states): 32 min on 16 vCPUs (AMD EPYC).", "Together these used 9.8 vCPU-hours."]}}